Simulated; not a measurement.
{"formula": "BaCaTe4", "space_group": "P4/nbm", "property": "point defect", "of": {"defect": "interstitial H"}, "method": {"name": "DD-RSH-CAM supercell at one k-point, with the atoms held where r²SCAN+rVV10 left them after a search in PBEsol, and corrected for its size", "program": "VASP 6.6.1, with our DFT code for the band gap and the permittivities, and pydefect 0.10.1 for the correction"}, "notes": ["Charges from +1 to −1 were calculated, in a supercell of 48 atoms whose images lie 13.0 Å apart. There, at one mean-value k-point, away from Γ, VASP relaxed ten defect structures with PBEsol, and then, with r²SCAN+rVV10, the best at each charge that the defect held. A relaxation stops, often at its first step in the second functional, once it is predicted to gain under 4 meV more in the first or 8 meV in the second, and that gain is counted. One that runs out of steps may have up to 50 meV left. The size correction (after Kumagai and Oba) uses a static permittivity of 10.6 to 14.0 by axis.", "VASP then ran DD-RSH-CAM on four of the defect's structures and on the perfect cell, with the atoms held. Those are the states that were stable in r²SCAN or might become so, and the hybrid hasn't tested any other charge. The valence-band top is the perfect cell's highest level, moved by r²SCAN's step from its k-point to the true top, and the gap of 1.0 eV is DD-RSH-CAM's by our DFT code. These values leave out spin–orbit coupling, which narrows the ground state's gap by 0.05 eV. DD-RSH-CAM's share of exact exchange falls from 100% at short range to 12% at long range, which is the inverse of the crystal's electronic permittivity, and is half way between at 0.4 Å.", "Only its likeliest places were calculated, so a lower one may have been missed. Only the nearest neighbours are listed, so longer bonds may be left out."], "caution": "The crystal's structure or ground state is in some doubt; see the notes after the results.", "values": {"host_band_gap_eV": 0.97, "stable_charges": [1, -1], "transition_levels": [{"charges": "+1/-1", "above_valence_band_eV": 0.26, "below_conduction_band_eV": 0.71}]}, "structure": {"origin_choice": 2, "cell": {"a": 7.005, "c": 8.461}, "sites": [["Ba", "2a", 0.25, 0.25, 0], ["Ca", "2b", 0.25, 0.25, 0.5], ["Te", "8m", 0.1091, 0.8909, 0.2734]], "relaxed_in": "r²SCAN+rVV10", "starting_structure": "a calculated one from the Alexandria database"}, "ground_state": {"method": "r²SCAN+rVV10", "program": "our DFT code", "energy_above_hull_meV_per_atom": 34, "magnetic_order": "none"}, "notes_on_the_results": {"notes": ["As the Fermi level rises through the gap, the defect's charge goes from +1 to −1. (+1/−1) lies 0.26 eV above the valence-band top and 0.71 eV below the conduction-band bottom. It takes more than one electron at once (negative U), and there the charge 0 lies 0.12 eV higher.", "Counting from the valence-band top, the study from r²SCAN+rVV10's energies, in HSE06's gap of 0.9 eV, has (+1/−1) at 0.13 eV. That puts (+1/−1) 0.72 eV below HSE06's conduction-band bottom.", "At a charge of +1, it has 1 Te at 1.70 Å. At a charge of −1, it has 1 Te at 1.75 Å.", "The remaining notes are on the crystal's structure and ground state.", "In r²SCAN+rVV10, a gap as narrow as this crystal's is often half the real one, or less."], "on_the_method": {"known_error": "This sort of defect wasn't checked systematically, but donors' levels deeper than 0.1 eV were 0.4 eV from measured ones on average, and anion vacancies' 0.2 eV."}}, "run_times": {"this_property": ["Our DFT code, r²SCAN DFPT permittivity and Born charges with their ground state (12 atoms, 64 k-points, further k-points of its own for the field's response): 39 s on 16 vCPUs (AMD EPYC).", "Our DFT code, RPA@r²SCAN dielectric matrix at one q-point with its ground state (12 atoms, 2 k-points, 1,732 empty bands, 150 eV screening cutoff): 47 s on 16 vCPUs (AMD EPYC).", "Our DFT code, DD-RSH-CAM single point (12 atoms, 32 k-points): 90 s on 16 vCPUs (AMD EPYC).", "Our DFT code, DD-RSH-CAM's screened stand-in single point with band energies (12 atoms, 32 k-points, bands at 1 k-point): 2.1 min on 16 vCPUs (Intel Xeon).", "Our DFT code, r²SCAN single point, 2 runs (12 atoms): 8 s (36 k-points) and 15 s (96 k-points) on 4 vCPUs.", "Our DFT code, r²SCAN single point with band energies, 3 runs (12 atoms): from 11 s (54 k-points, bands at 4 k-points) to 2.0 min (64 k-points, bands at 39 k-points) on 4 vCPUs, summing to 2.4 min.", "Our DFT code, HSE06 single point with band energies (12 atoms, 32 k-points, bands at 1 k-point): 91 s on 16 vCPUs (Intel Xeon 6975P-C).", "Our DFT code, r²SCAN DFPT Γ-point phonons, permittivity and Born charges with their ground state (12 atoms, 64 k-points, further k-points of its own for the field's response): 81 s on 16 vCPUs (AMD EPYC).", "pydefect, finite-size charge corrections, 18 runs: 2 to 3 s each on 4 vCPUs (AMD EPYC), summing to 51 s.", "Its runs, timed or not, include those on the perfect crystal, and the semilocal search for the defect's structures."]}}